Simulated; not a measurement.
{"formula": "NiTeSe2", "space_group": "R-3m", "property": "magnetic ground state among collinear orders", "method": {"name": "r²SCAN", "program": "dft", "known_error": "On metals of V to Ni other than oxides and halides in our tests, it told rightly whether a magnet has a net moment or is an antiferromagnet in 82 of 96, made strong magnets' net moments 14% too large on average, and gave moments to 13 of 22 that have no magnetic order. Its competing phases and elements may have used any of our builds. Put on one zero, their energies agreed within 0.13 meV per atom in nine of ten, but about one magnetic run in fifty ended in another state."}, "notes": ["The moments are spins alone, and a site's is that within a sphere whose radius is about 0.4 of its atom's shortest bond.", "The values with spin–orbit coupling rest on a further run, with no atom moved and the spins started along c. All the others leave it out.", "Plain r²SCAN's moments in the antiferromagnetic metals that we tested were about right where the measured ones are large, but 1 to 2 μB too high where those are about 2 μB or less. Plain r²SCAN also gives moments, small or large, to many metals that have no magnetic order.", "Without a U, r²SCAN can turn an insulating sulfide or selenide with moments into a metal, as r²SCAN did GaV₄S₈ in our tests, though most such metals had no gap in HSE06 either."], "caution": "Some of these results are doubtful; see the notes after them.", "values": {"magnetic_order": "antiferromagnetic", "kind_of_order_is_decided_in_this_method": true, "net_moment_μB_per_formula_unit": 0.0, "site_moments_μB": {"Ni": [0.71, -0.71]}, "with_spin_orbit": {"sizes_of_spin_moments_μB": {"Ni": 0.69}}, "without_it_on_the_same_k_points": {"sizes_of_spin_moments_μB": {"Ni": 0.71}}, "list_of_orders": [{"order": "the ground state's order (spins opposed in none of the Ni–Ni pairs at 3.60 Å, none at 6.24 Å and all at 8.30 Å)", "energy_meV_per_magnetic_atom": -31}, {"order": "spins opposed in 2/3 of the Ni–Ni pairs at 3.60 Å, 2/3 at 6.24 Å and 1/3 at 8.30 Å", "energy_meV_per_magnetic_atom": -31}, {"order": "spins opposed in 2/3 of the Ni–Ni pairs at 3.60 Å, 2/3 at 6.24 Å and half at 8.30 Å", "energy_meV_per_magnetic_atom": -15.8}, {"order": "spins opposed in 2/3 of the Ni–Ni pairs at 3.60 Å, 2/3 at 6.24 Å and 2/3 at 8.30 Å", "energy_meV_per_magnetic_atom": -9.9}, {"order": "parallel spins (0.3 μB on Ni)", "energy_meV_per_magnetic_atom": 0}]}, "structure": {"cell": {"a": 3.598, "c": 24.223}, "sites": [["Ni", "3a", 0, 0, 0], ["Te", "3b", 0, 0, 0.5], ["Se", "6c", 0, 0, 0.3854]], "relaxed_in": "r²SCAN", "starting_structure": "a calculated one from the Alexandria database"}, "ground_state": {"method": "r²SCAN", "program": "dft", "energy_above_hull_meV_per_atom": 87}, "notes_on_the_results": {"notes": ["By their coarse meshes of k-points, the list's energies can be several meV off.", "Spins are parallel out to 7.20 Å, and opposed in all of the Ni–Ni pairs at 8.34 Å and in all at 9.08 Å. The spins form alternating (001) layers, 8.1 Å apart.", "This is the lowest state found from nine collinear starts. The list's distances and energies, per Ni, are from rougher runs with fewer k-points, on the structure relaxed from parallel spins. With the two compared states relaxed and with the full k-points, this state lies 26 meV per Ni below parallel spins. The list leaves out further states, from −4.0 up.", "The Ni ions lie on a symmetry axis and, by a rough count from the net moment, may have their d level partly filled. Uniform strains that split it led to no clearly lower state, but no run started from a Jahn–Teller distortion that alternates from ion to ion. So r²SCAN could have missed a gap that needs such a distortion, or an order of the orbitals or charges."]}}